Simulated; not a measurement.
{"formula": "Na3ReCl7", "space_group": "Cm", "property": "Bader charges", "method": {"name": "r²SCAN+rVV10, with Bader's analysis of the density", "program": "our DFT code", "known_error": "In our tests on over 100 crystals, our DFT code's and VASP's mean charges of an element differed by 0.01 e in the median, and by about 0.3 e at most, in perchlorates, where our DFT code's match a calculation with all the electrons."}, "notes": ["Sites are numbered by element in the order of the structure's list, and are given only where an element's atoms differ by 0.05 e or more.", "A Bader charge is not an oxidation state: in a salt it's usually smaller, and in an alloy it also counts how the atoms share the space.", "Our own script averages the atoms' charges, and gives any maximum of the density on a bond between two like atoms of a non-metal or metalloid to those atoms.", "The values leave out spin–orbit coupling.", "The remaining notes are on the crystal's structure and ground state.", "Without a U, the gap in r²SCAN+rVV10 of a compound with moments on an open d shell can be several times too narrow.", "With spin–orbit coupling a gap in r²SCAN+rVV10 is usually too narrow, so it needn't be nearer the real one than the gap without.", "The magnetic orders were compared without spin–orbit coupling, which is strong on Re, and can change which is lowest.", "r²SCAN+rVV10 can choose the wrong magnetic order, or give one to a crystal that really has none."], "structure": {"cell": {"a": 10.729, "b": 8.537, "c": 6.608, "beta": 94.6}, "sites": [["Na", "2a", 0, 0, 0], ["Na", "4b", 0.1732, 0.2677, 0.4726], ["Re", "2a", 0.6595, 0, 0.9709], ["Cl", "2a", 0.0753, 0, 0.3883], ["Cl", "2a", 0.5344, 0, 0.2478], ["Cl", "2a", 0.7939, 0, 0.6953], ["Cl", "4b", 0.0332, 0.3041, 0.8037], ["Cl", "4b", 0.29, 0.3037, 0.1233]], "relaxed_in": "r²SCAN+rVV10", "starting_structure": "a calculated one from the Alexandria database"}, "values": {"mean_charges_e": {"Na": 0.89, "Re": 1.83, "Cl": -0.64}, "charges_of_unlike_sites_e": {"Cl1": -0.86, "Cl2": -0.59, "Cl3": -0.64, "Cl4": -0.61, "Cl5": -0.59}, "mean_basin_volumes_Å3": {"Na": 9.7, "Re": 13.4, "Cl": 32.8}}, "ground_state": {"method": "r²SCAN+rVV10", "program": "our DFT code", "energy_above_hull_meV_per_atom": 79, "magnetic_order": "antiferromagnetic"}, "notes_on_the_results": {"notes": ["The basins leave out 10% of the cell, where the density is under 0.001 electrons per bohr³."]}, "run_times": {"this_property": ["Our DFT code, r²SCAN+rVV10 single point with Bader charges (22 atoms, 72 k-points, spin-polarised): 83 s on 16 vCPUs (Intel Xeon)."]}}